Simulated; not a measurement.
{"formula": "YbGa2H2", "space_group": "P-3m1", "property": "electric field gradients and quadrupole couplings", "method": {"name": "r²SCAN", "program": "dft", "known_error": "In our tests on 74 crystals, 83 quadrupole couplings of various elements lay typically 10% from the measured ones, and within 25% four times in five, though small ones can be far off."}, "notes": ["The gradients are for atoms at rest. Vzz is the tensor's principal value of largest size. A coupling is the size of eQVzz/h, for the isotope's tabulated quadrupole moment Q (Stone, IAEA, INDC(NDS)-0833, 2021).", "Spin–orbit coupling is left out, which can move the gradients at and beside Yb. In our tests it moved some heavy elements' by next to nothing, and Bi's in Bi₂Se₃ by over half.", "Our tests had no ²H.", "The remaining notes are on the crystal's structure and ground state.", "r²SCAN binds trivalent Yb too weakly, by about 0.6 eV for each Yb atom beyond its usual error, and divalent YbCl₂ by 0.4, in our tests against measurement. It also puts Yb's filled 4f levels too high, which narrows the gap of a compound of divalent Yb or closes it."], "caution": "Some of these results are doubtful; see the notes after them.", "structure": {"cell": {"a": 4.215, "c": 4.386}, "sites": [["Yb", "1a", 0, 0, 0], ["Ga", "2d", "1/3", "2/3", 0.4631], ["H", "2d", "1/3", "2/3", 0.0748]], "relaxed_in": "r²SCAN", "starting_structure": "a calculated one from the Alexandria database"}, "values": {"sites": {"Yb": {"Vzz_1e21_V_per_m2": null}, "Ga": {"Vzz_1e21_V_per_m2": 6.24, "asymmetry": 0.0, "Vzz_axis": "along c (towards a neighbouring H)", "isotope": "69Ga", "quadrupole_coupling_size_MHz": 25.8, "highest_NQR_line_MHz": 12.9}, "H": {"Vzz_1e21_V_per_m2": 0.44, "asymmetry": 0.0, "isotope": "2H", "quadrupole_coupling_size_MHz": 0.03, "highest_NQR_line_MHz": 0.023}}}, "ground_state": {"method": "r²SCAN", "program": "dft", "energy_above_hull_meV_per_atom": 17, "magnetic_order": "none"}, "notes_on_the_results": {"notes": ["In 10²¹ V/m², Vzz comes out as +5.16 (asymmetry 0.00) at Yb. That isn't given as a value, since the f shell may be partly filled, and this calculation can't be relied on for which of its orbitals are filled.", "By Löwdin's projections, Ga's p orbital along the axis of Vzz holds 0.64 electrons, and the two across it 0.79 each on average. These counts move charge from anions to cations, so they compare only between sites with like neighbours, and to about 0.03 electron. In our tests an imbalance of under 0.2 electron followed the gradient poorly.", "At H, a coarser mesh of k-points may change the gradient by up to a quarter, or by 0.04 × 10²¹ V/m² where it is small.", "The remaining notes are on the crystal's structure and ground state.", "Spin–orbit coupling takes the ground state's density of states at the Fermi level from 0.12 to 0.38 per eV per atom."]}, "run_times": {"this_property": ["r²SCAN single point with electric field gradients (5 atoms, 6,897 k-points): 25 s on 16 vCPUs (Intel Xeon).", "r²SCAN single point with electric field gradients (5 atoms, 15×15×15 k-mesh): 46 s on 4 vCPUs (Intel Xeon).", "r²SCAN single point (5 atoms, 1,617 k-points): 25 s on 4 vCPUs (Intel Xeon).", "Together these used 11 vCPU-minutes."]}}